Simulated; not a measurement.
{"what": "Modifying a surface, as before an etch: added Cl, on bare Ru(10-10)", "coverage": "2 Cl atoms in the cell, which is 2.2 per nm², or 1/4 for each (1×1) cell of the unreconstructed face", "series": "The coverage changes, through 1, 2, 4, 6, 8, 12 and 16 in the cell.", "method": "Plane-wave PAW DFT in our DFT code, with a smooth cutoff centred on 570 eV, a shifted 3×4 mesh, a dipole correction, and Gaussian smearing of 0.2 eV, extrapolated to zero. Slabs and gases were relaxed in r²SCAN+rVV10. RPBE and rev-vdW-DF2 are single points on the r²SCAN+rVV10 structures and lattice, and of those only rev-vdW-DF2 has dispersion. The cell keeps the untreated lattice, so a modified layer can be strained. Energies have no zero-point, thermal or spin–orbit terms, and none is a barrier. Each slab's energy had a search for lower electronic states, spin-polarised ones included. Each gas is the lowest of a few shapes, in each functional's own lowest spin, which needn't be the measured ground state.", "starting_surface": "Ru₆₄, over 91.7 Å². The slab was cut from the bulk crystal, with 8 atomic layers. The lowest 2 are held at the bulk's places.", "search": "Basin hopping with short anneals, on the learned potentials PET-MAD-XS and PET-MAD-S (1.6), which have no spin, tried 6,797 structures, with the added atoms on the surface, in its bonds and beneath it. The lowest structures with other added elements were also tried here, first on a learned potential. The surface's own atoms could move, but none was added or lost. A structure didn't count if a molecule had come off, if two like added atoms had bonded, if one lay among the held atoms, or if it stood over 6 Å above the starting top. DFT calculated 12 of them and relaxed 6, with PET-MAD-S choosing the optimiser's steps. The lowest in this cell needn't be the real surface's form, nor one that it can reach.", "known_errors": "This kind's check against measurements passed for structures, and missed for energies and levels. In r²SCAN+rVV10, 25 bond lengths of adatoms on metals, Si and Ge were off by a mean 1.3% (0.03 Å), and the commonest site was right in all 30 layers, though for I on Ni(100) the lowest structure was a rebuilt one, and not the measured overlayer. It overbound H, O, Cl and I on metals by a mean 12% of the bond to the free atom (0.41 eV in 14 cases, against a mark of 8%), and by 28% in the four with a halogen. On those 14, rev-vdW-DF2 erred by 12% and RPBE by 5%. They take the lowest calculated coverage, which can be below the measured one. In r²SCAN+rVV10, eight changes of a work function, ionisation energy or electron affinity were off by a mean 38% (0.51 eV, against a mark of 25%), and 11 of 12 measured signs were right. The largest error was 87% (2.6 eV), for O on diamond, where the search found a rebuilt layer that the real surface needn't have. Against nine measured enthalpies of reactions among main-group gases, the bare electronic energies were off by a mean 2% (0.16 eV) in r²SCAN+rVV10, 8% in RPBE, 5% in rev-vdW-DF2 and 2% in HSE06. Against four of tungsten's fluorides, which also lack spin–orbit coupling, r²SCAN+rVV10 overbound by a mean 7% (0.9 eV). Removal energies haven't been checked against measurements, and aren't etch rates. They can jump by several eV between coverages, with how well the hole heals. Of about 1,600 whose remaining atoms another calculation also reached, a fifth were over 10% lower with the rest in its lowest known form. RPBE's removal energies can be far below the others'. In one test each on Si, TiN and HfO₂, relaxing the slabs in RPBE at its own volume raised them by 1, 5 and 19% (up to 0.65 eV), which closed under a fifth of that difference. A second search, twice as hard and from another seed, ended over 0.05 eV a cell above or below the first in 3 of 78 plain overlayers, and in 33 of 76 rebuilt layers. Those 33 differed by a median 3% of the mean reaction energy (0.04 eV), and four by over 10%. On the same structures and one k-point, VASP differed from our DFT code by a mean 0.7% in both 173 reaction energies (0.01 eV) and 100 removal energies (0.03 eV).", "doubts": ["Some of these results are doubtful; see the notes after them."], "lowest_structure_in_r²SCAN+rVV10": "The added atoms lie on the surface, and break none of its back bonds.", "reaction_energies_eV (negative is downhill)": [{"reaction": "1/2 Cl₂(g) → Cl(surface)", "mean_from_the_starting_surface": {"r²SCAN+rVV10": -2.83, "RPBE": -2.22, "rev-vdW-DF2": -2.63}, "methods_on_its_sign": "they agree", "mean_from_1_to_2_in_the_cell": {"r²SCAN+rVV10": -2.85, "RPBE": -2.22, "rev-vdW-DF2": -2.64}}, {"reaction": "Cl(g) → Cl(surface)", "mean_from_the_starting_surface": {"r²SCAN+rVV10": -4.14, "RPBE": -3.51, "rev-vdW-DF2": -4.04}, "methods_on_its_sign": "they agree"}, {"reaction": "HCl(g) → Cl(surface) + 1/2 H₂(g)", "mean_from_the_starting_surface": {"r²SCAN+rVV10": -1.87, "RPBE": -1.31, "rev-vdW-DF2": -1.77}, "methods_on_its_sign": "they agree"}], "taking_off_an_atom": {"about": "The energy to take one atom of the surface into the gas, alone or with ligands from within 5 Å. PET-MAD-S ranked up to 12 unlike atoms that have enough within that reach, mostly with only their own and the nearest others, and DFT relaxed what the easiest of those left behind. That had no further search, so each value is an upper bound on its reaction's energy in this cell. A lone atom was taken from a modified site. Bonds and moves are net changes, since a like atom can drop into the hole. Only these products were tried.", "from_this_surface": [{"leaves_as": "Ru(g)", "its_unpaired_electrons_in_r²SCAN+rVV10": 4, "energy_eV": {"r²SCAN+rVV10": 7.92, "RPBE": 7.07, "rev-vdW-DF2": 8.31}, "methods_on_the_sign": "they agree", "bonds_cut": {"Ru–Ru": 8, "Ru–Cl": 1}, "net_bonds_gained_by_the_rest": {"Ru–Cl": 1}, "atoms_tried": 1, "largest_move_of_the_rest_Å": 1.19, "doubts": ["Some of these results are doubtful; see the notes after them."], "notes_on_the_results": {"doubts": ["It's magnetic in r²SCAN+rVV10 (13.5 μB over all atoms) but hardly or not at all in RPBE, so that may be r²SCAN's known excess of magnetism.", "In r²SCAN+rVV10 the program warned of: unconfirmed state.", "In RPBE the program warned of: unconfirmed state.", "In rev-vdW-DF2 the program warned of: unconfirmed state."]}}], "from_the_starting_surface": [{"leaves_as": "Ru(g)", "its_unpaired_electrons_in_r²SCAN+rVV10": 4, "energy_eV": {"r²SCAN+rVV10": 7.91, "RPBE": 6.92, "rev-vdW-DF2": 8.22}, "methods_on_the_sign": "they agree", "bonds_cut": {"Ru–Ru": 8}, "atoms_tried": 3, "largest_move_of_the_rest_Å": 0.07, "doubts": ["Some of these results are doubtful; see the notes after them."], "notes_on_the_results": {"doubts": ["It's magnetic in r²SCAN+rVV10 (13.0 μB over all atoms) but hardly or not at all in RPBE, so that may be r²SCAN's known excess of magnetism.", "In r²SCAN+rVV10 the program warned of: unconfirmed state.", "In RPBE the program warned of: unconfirmed state.", "In rev-vdW-DF2 the program warned of: unconfirmed state."]}}]}, "the_modified_layer": {"about": "All in r²SCAN+rVV10, as means over each group. For the surface's own atoms, two numbers are the values before and after the modification. Bonds are judged by distance. A back bond joins two of the starting surface's atoms, other than H and terminal groups, and counts as broken once it's 25% longer or another atom has gone into it. ICOHP (more negative for a stronger covalent bond, and not a bond energy) and the bond order ICOBI come from our DFT code's own, still provisional projection, and compare only between bonds of the same elements. Bader's charges are left out where their basins are in doubt. Löwdin's depend on the projection, and show only trends.", "added_atoms": [{"atoms": "2 Cl, bonded to 2 Ru", "height_over_those_Å": 1.99, "Bader_charge_e": -0.48, "Löwdin_charge_e": -0.27, "Cl–Ru": {"length_Å": 2.391, "ICOHP_eV": -2.48, "ICOBI": 0.37}}], "lowest_and_highest_added_atom_over_the_starting_top_Å": [2.03, 2.03], "mean_distance_to_the_nearest_like_added_atom_Å": {"Cl": 5.02}, "the_surface's_atoms": [{"atoms": "4 Ru, bonded to 1 Cl of the added atoms", "rise_Å": 0.05, "Bader_charge_e": [-0.04, 0.13], "change_of_Löwdin_charge_e": 0.08, "size_of_the_Hirshfeld_moment_μB": [0.75, 0.35], "back_bonds_an_atom": {"before": 8.0, "kept": 8.0}, "kept_back_bonds": {"to": "Ru", "length_Å": [2.627, 2.648], "ICOHP_eV": [-1.64, -1.55], "ICOBI": [0.386, 0.359]}}], "broken_back_bonds_in_the_cell": 0, "the_cell's_net_and_summed_absolute_moments_μB": {"before": [-0.0, 13.8], "after": [-0.42, 12.0], "note": "6.9 of that last sum lies on the held atoms at the slab's back, and not in the modified layer."}}, "levels_eV": {"work_function_before_and_after": {"r²SCAN+rVV10": [4.86, 5.21], "RPBE": [4.57, 4.95], "rev-vdW-DF2": [5.01, 5.31]}, "its_change": {"r²SCAN+rVV10": 0.34, "RPBE": 0.38, "rev-vdW-DF2": 0.3}}, "other_structures": {"others_that_r²SCAN+rVV10_relaxed_to_within_0.01_to_0.2_eV_a_cell": 2}, "structure": {"about": "Relaxed in r²SCAN+rVV10, in Cartesian Å, and without its 32 deepest atoms.", "cell": [[10.788, 0.0, 0.0], [0.0, 8.504, 0.0], [0.0, 0.0, 27.0]], "added": ["Cl 4.04 7.44 11.67", "Cl 1.36 3.19 11.67"], "others": ["Ru 0.02 3.19 9.69", "Ru 5.37 7.44 9.69", "Ru 2.72 7.44 9.68", "Ru 2.68 3.19 9.68", "Ru 8.12 7.44 9.64", "Ru 8.06 3.19 9.64", "Ru 10.76 7.44 9.63", "Ru 5.42 3.19 9.63", "Ru 9.44 1.08 8.96", "Ru 9.44 5.30 8.96", "Ru 6.74 1.04 8.96", "Ru 6.74 5.33 8.96", "Ru 4.04 1.10 8.94", "Ru 4.04 5.27 8.94", "Ru 1.35 1.02 8.94", "Ru 1.35 5.35 8.94", "Ru 4.04 7.44 7.44", "Ru 1.35 3.19 7.44", "Ru 6.74 3.19 7.43", "Ru 9.44 7.44 7.43", "Ru 9.43 3.19 7.41", "Ru 6.75 7.44 7.41", "Ru 4.06 3.19 7.40", "Ru 1.34 7.44 7.40", "Ru 2.70 1.06 6.65", "Ru 2.70 5.31 6.65", "Ru 5.39 1.05 6.65", "Ru 5.39 5.33 6.65", "Ru 0.00 1.07 6.65", "Ru 0.00 5.30 6.65", "Ru 8.09 1.06 6.65", "Ru 8.09 5.31 6.65"]}, "notes_on_the_results": {"doubts": ["It's magnetic in r²SCAN+rVV10 (12.0 μB over all atoms) but hardly or not at all in RPBE, so that may be r²SCAN's known excess of magnetism.", "In r²SCAN+rVV10 the program warned of: unconfirmed state.", "In RPBE the program warned of: unconfirmed state.", "In rev-vdW-DF2 the program warned of: unconfirmed state.", "Of the starting surface: It's magnetic in r²SCAN+rVV10 (13.8 μB over all atoms) but hardly or not at all in RPBE, so that may be r²SCAN's known excess of magnetism."]}, "run_times": ["r²SCAN+rVV10 relaxation of the starting surface in our DFT code, with other functionals' single points (64 atoms): 5,924 s on 16 vCPUs (AMD EPYC).", "r²SCAN+rVV10 relaxations of a gas in our DFT code, with other functionals' single points, 5 runs (1 to 2 atoms): 29 to 407 s each on 8 vCPUs (AMD EPYC).", "relaxations with the treatment undone, on the learned potential PET-MAD-S (1.6): 34 s on 32 vCPUs (Intel Xeon 6975P-C).", "r²SCAN+rVV10 relaxations of the surfaces that products leave behind, in our DFT code, with other functionals' single points, 2 runs (63 to 65 atoms): 2,002 to 4,660 s each on 32 vCPUs (AMD EPYC, Intel Xeon).", "basin hopping on the learned potentials PET-MAD-XS and PET-MAD-S (1.6), 2 runs (66 atoms): 459 to 485 s each on 16 vCPUs (AMD EPYC, Intel Xeon).", "r²SCAN+rVV10 relaxations of a coverage's candidates in our DFT code, with other functionals' single points (66 atoms): 9,940 s on 32 vCPUs (AMD EPYC).", "relaxations with a learned potential, and not DFT, 2 runs (66 atoms): 1 s each on one shared H100."]}